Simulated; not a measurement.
{"formula": "WNi2Cu", "space_group": "P4/mmm", "property": "electric field gradients and quadrupole couplings", "method": {"name": "r²SCAN", "program": "our DFT code", "known_error": "In our tests on 74 crystals, 83 quadrupole couplings of various elements lay typically 10% from the measured ones, and within 25% four times in five, though small ones can be far off."}, "notes": ["The gradients are for atoms at rest. Vzz is the tensor's principal value of largest size. A coupling is the size of eQVzz/h, for the isotope's tabulated quadrupole moment Q (Stone, IAEA, INDC(NDS)-0833, 2021).", "Spin–orbit coupling is left out, which can move the gradients at and beside W. In our tests it moved some heavy elements' by next to nothing, and Bi's in Bi₂Se₃ by over half.", "The gradient at Ni is less sure than the known error says. In our repeats of gradients over 0.3 × 10²¹ V/m² that passed our other checks, our DFT code's and VASP's sizes differed by over a quarter at 17 of 48 sites of Ni and 12 of 44 of Ir, against 4% of all others.", "We haven't compared a gradient at W with measurement, so the known error doesn't cover it."], "caution": "Some of these results are doubtful; see the notes after them.", "values": {"sites": {"W": {"Vzz_1e21_V_per_m2": 4.53, "asymmetry": 0.0}, "Ni": {"Vzz_1e21_V_per_m2": -0.22, "asymmetry": 0.0, "isotope": "61Ni", "quadrupole_coupling_size_MHz": 0.871, "highest_NQR_line_MHz": 0.436}, "Cu": {"Vzz_1e21_V_per_m2": 1.8, "asymmetry": 0.0, "Vzz_axis": "along c", "isotope": "63Cu", "quadrupole_coupling_size_MHz": 9.58, "highest_NQR_line_MHz": 4.79}}}, "structure": {"cell": {"a": 2.652, "c": 6.832}, "sites": [["W", "1a", 0, 0, 0], ["Ni", "2h", 0.5, 0.5, 0.2632], ["Cu", "1b", 0, 0, 0.5]], "relaxed_in": "r²SCAN", "starting_structure": "a calculated one from the Alexandria database"}, "ground_state": {"method": "r²SCAN", "program": "our DFT code", "energy_above_hull_meV_per_atom": 93, "magnetic_order": "none"}, "notes_on_the_results": {"notes": ["By Löwdin's projections, Cu's d orbitals hold 9.76 electrons, and dxy + dx²−y² − (dxz + dyz)/2 − dz² is +0.02, with z along the axis of Vzz. These counts move charge from anions to cations, so they compare only between sites with like neighbours, and to about 0.03 electron. A positive imbalance makes Vzz more positive, but uneven p orbitals, which aren't counted, often outweigh it.", "At W and Ni, a coarser mesh of k-points may change the gradient by up to a quarter, or by 0.04 × 10²¹ V/m² where it is small."]}, "run_times": {"this_property": ["Our DFT code, r²SCAN single point with electric field gradients (4 atoms, 21,142 k-points): 39 s on 16 vCPUs (Intel Xeon).", "Our DFT code, r²SCAN single point with electric field gradients (4 atoms, 8,112 k-points): 65 s on 4 vCPUs (Intel Xeon).", "Our DFT code, r²SCAN single point (4 atoms, 4,332 k-points): 40 s on 4 vCPUs (Intel Xeon).", "Together these used 17 vCPU-minutes."]}}